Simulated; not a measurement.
{"series": "the O 1s line of O that is bonded to three Mo and two Hf at an interface, from that of the monoclinic HfO₂(010) there, by the stack", "what_changes": "the stack, and the atom's own place and strain", "about": "These values are gathered from the members' own records, and the series may have further members that aren't given here. A pair of members is compared in the methods that have both. The methods disagree on it if two put it in opposite orders, each by more than any stated margin, and it's otherwise too close to tell if one is within that margin. Signs are counted likewise. A percentage is null where the mean size is within the margin. Agreement between methods doesn't show that they're right.", "quantities": [{"quantity": "its shift, in eV", "methods_and_checks": ["XPS binding energies by ΔSCF in VASP 6.6.1, with plane waves to 420 eV and PAW potentials, in the meta-GGA r²SCAN, the meta-GGA LAK and the GGA PBEsol, each self-consistent. A binding energy is the total energy with one core electron taken from one atom, less the ground state's, with the atoms held. The valence electrons relax about the hole. The hole is spherical and has no spin, and the other core electrons are frozen, so there are no multiplets, spin–orbit splittings, satellites or widths. The structures were relaxed beforehand in our DFT code's r²SCAN. The runs have the one k-point (¼, ¼, 0), 0.2 eV of Gaussian smearing and no spin. The electron goes to the Fermi level, so the cell stays neutral. The hole's periodic images are removed by this study's own model of a Gaussian charge between grounded plates, with the oxide's calculated optical permittivity. The metal's electrons screen the hole, partly on its own atom, whose gain is counted in the bands within about 1 eV of the Fermi level. Holes are made only in the metal and within about 5.5 Å of it, since in so small a cell a further one and its images can pull the oxide's conduction band down to the Fermi level. Each binding energy is calculated as a difference from the same line in a gas, and put on an absolute scale by the measured O 1s at 539.9 eV in H₂O (as given in Huang, J. Chem. Theory Comput., 20, 7990, 2024). A shift uses no measured value. Against measurements, this study's HSE06 values (r²SCAN's at metals) were off on average by 0.32 eV (28.4%) in 55 shifts of atoms at interfaces or defects (with the right sign in 50 of the 51 of 0.3 eV or more), 0.33 eV (12.1%) in 16 shifts between layers (with the right sign in 16 of the 16 of 0.3 eV or more) and 0.42 eV (42% of a typical shift of 1 eV) in 38 lines counted from another element's or from a metal's Fermi level. Our marks are 25% with nine right signs in ten for each of the first two groups, and 0.5 eV for the third. By those, the first misses. Without GeO₂'s values, whose miss led us to change Ge's PAW file, the first group was 0.29 eV (26.6%) off, and the first misses. 49 more measured values have no calculated one. A measured peak's assignment to a bonding is itself often inferred, and some were measured on another shell, as Ga's and Ge's 3d. Of the shifts in the first two groups, O's 12 were 0.50 eV (32.1%) off. As a test of the frozen core, HSE06's shifts between gas molecules were set against all-electron ΔSCF in PySCF: O 1s was, on average over 15 shifts, 0.02 eV (1%) off. Each value is one atom's, in one small model, and atoms of one bonding differ by a few tenths of an eV in a glass. The core is frozen but for the hole."], "members": [{"member": "O242 in a stack of monoclinic HfO₂(010) between Mo(110) electrodes with 5.6 more O per nm², 1.6 Å into the monoclinic HfO₂(010) from the electrode's outer plane at interface 2", "note": "At a gate the oxide's mean line has the screening of up to three holes, which the metal screens unevenly, so it's uncertain by a few tenths of an eV.", "r²SCAN": -0.27, "LAK": -0.32, "PBEsol": -0.17}, {"member": "O243 in a stack of monoclinic HfO₂(010) between Mo(110) electrodes, 1.4 Å outside the electrode's outer plane at interface 2", "note": "At a gate the oxide's mean line has the screening of up to three holes, which the metal screens unevenly, so it's uncertain by a few tenths of an eV.", "r²SCAN": 0.02, "LAK": -0.11, "PBEsol": 0.2}], "agreement": {"margin": 0.1, "all methods": {"on_each_member's_sign": {"agree": 1, "disagree": 1}, "on_each_pair's_order": {"agree": 1, "disagree": 0}}, "LAK against r²SCAN": {"on_each_member's_sign": {"agree": 1, "disagree": 0, "too_close_to_tell": 1}, "on_each_pair's_order": {"agree": 1, "disagree": 0}, "mean_difference": -0.09, "mean_absolute_difference_as_percent_of_the_mean_size": 62.1, "mean_absolute_difference_in_changes_between_members_as_percent_of_their_mean_size": 27.6}, "PBEsol against r²SCAN": {"on_each_member's_sign": {"agree": 1, "disagree": 0, "too_close_to_tell": 1}, "on_each_pair's_order": {"agree": 1, "disagree": 0}, "mean_difference": 0.14, "mean_absolute_difference_as_percent_of_the_mean_size": 96.6, "mean_absolute_difference_in_changes_between_members_as_percent_of_their_mean_size": 27.6}}}]}